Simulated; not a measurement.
{"formula": "Zr4CoAl", "space_group": "P4/mcc", "property": "orbital make-up of the electronic states", "method": {"name": "r²SCAN, with Löwdin's projections of the states", "program": "our DFT code", "known_error": "In our tests on 61 crystals, our DFT code and VASP agreed within 0.05 eV on a centre and 1 point on a share nine times in ten, but another choice of orbitals often changes a share by 10 to 60% of itself, and typically moves a centre by 0.1 eV, or by 0.3 for an early metal's d and 0.7 for a metal's p."}, "notes": ["Our DFT code projects the states on free atoms' orbitals, made orthogonal by Löwdin's method, and our own script averages over energy, so counts and shares are approximate.", "A shell's centre is the mean energy of the middle 80% of its filled states, over all its element's atoms, and its marks are the means around their 10% and 90% points. Its count includes its share of the bonds, so a formally empty shell has one too.", "Energies are from the Fermi level, and states are counted down to −12 eV, or −17 for Zr 4d and Al 3p. A shell may have gaps between its marks, so its centre is a mean and needn't be a level. Weight in a distant band can pull a mark far out, and the centre too.", "Densities of states are of both spins, and are converged to about 5%, except beside narrow peaks and in dips. Those at the Fermi level are averaged over about 0.1 eV, so beside a steep edge they take in its tail.", "The rest of the states lies in shells that aren't named, such as most elements' outer s, or in no orbital, as between the atoms. Most metals' empty p shells aren't projected on, so their neighbours' counts and shares take in part of that weight.", "The remaining notes are on the crystal's structure and ground state.", "r²SCAN puts the magnetic metals Cr, Fe and Co too low in energy beside many of their compounds, so one that has been made can seem unstable, most of all where that element is among its competing phases."], "caution": "The crystal's structure or ground state is in some doubt; see the notes after the results.", "values": {"filled_shells": {"Zr 4d": {"electrons_per_atom": 3.1, "centre_eV": -1.38, "lower_mark_eV": -3.3, "upper_mark_eV": -0.2}, "Co 3d": {"electrons_per_atom": 7.9, "centre_eV": -1.99, "lower_mark_eV": -2.9, "upper_mark_eV": -0.8}, "Al 3p": {"electrons_per_atom": 2.4, "centre_eV": -2.05, "lower_mark_eV": -5.0, "upper_mark_eV": -0.3}}, "states_at_the_fermi_level_per_eV_per_atom": 1.1, "mean_states_per_eV_per_atom_in_ranges_from_the_fermi_level": {"−1.5 to 0 eV": 1.27, "−0.3 to 0 eV": 1.45, "0 to 0.3 eV": 1.08, "0 to 1.5 eV": 0.92}, "shares_at_the_fermi_level_percent": {"Zr 4d": 71, "Co 3d": 11, "Al 3p": 7, "the rest": 11}, "states_at_the_fermi_level_per_eV_per_atom_of_its_element": {"Zr 4d": 1.16, "Co 3d": 0.72, "Al 3p": 0.48}}, "structure": {"cell": {"a": 6.602, "c": 5.447}, "sites": [["Zr", "8m", 0.1474, 0.3222, 0], ["Co", "2a", 0, 0, 0.25], ["Al", "2c", 0.5, 0.5, 0.25]], "relaxed_in": "r²SCAN", "starting_structure": "a calculated one from the Alexandria database"}, "ground_state": {"method": "r²SCAN", "program": "our DFT code", "energy_above_hull_meV_per_atom": 72, "magnetic_order": "antiferromagnetic"}, "notes_on_the_results": {"notes": ["Within 1.5 eV of the Fermi level the density of states, per eV and atom and averaged over about 0.1 eV, is highest (1.48) at −0.15 eV. It stays above half of that from −2.93 to +1.48 eV, which reaches beyond those 1.5 eV. Within 1.5 eV of the Fermi level it is lowest (0.71) at the upper end of that range.", "The remaining notes are on the crystal's structure and ground state.", "DFT often gives a metal weak moments that the real one lacks, so this one's may not be real."]}, "run_times": {"this_property": ["Our DFT code, r²SCAN single point with density of states (24 atoms, 112 k-points, 588-point k-mesh for the density of states, spin-polarised): 2.1 min on 16 vCPUs (Intel Xeon)."]}}